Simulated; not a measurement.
{"formula": "Mg11Ni4Ga9", "space_group": "Cmmm", "property": "plasma frequency and Fermi velocity", "method": {"name": "r²SCAN", "program": "The DFT code and BoltzTraP2 26.3.1", "known_error": "In our tests on 28 metals, its plasma frequencies missed the measured ones by 13% in the median and were mostly too high, most of all in the magnets Fe and FeSn, at 1.7 and 2.6 times the measured."}, "notes": ["BoltzTraP2 interpolated the bands from 12173 irreducible k-points. The sums over the Fermi surface are at 300 K, without spin–orbit coupling. The plasma frequency is Drude's, unscreened. All electrons are taken to have one mean free path λ, which isn't calculated. Correlations that make electrons heavier are left out."], "values": {"plasma_frequency_eV": 5.78, "rms_fermi_velocity_1e5_m_per_s": 7.73, "resistivity_times_mean_free_path_1e-16_ohm_m2": 12.1, "lowest_plasma_frequency_eV": 5.12, "highest_plasma_frequency_eV": 6.83, "resistivity_times_mean_free_path_along_best_axis_1e-16_ohm_m2": 9.37, "resistivity_times_mean_free_path_along_worst_axis_1e-16_ohm_m2": 14.6}, "structure": {"cell": {"a": 11.693, "b": 17.553, "c": 3.996}, "sites": [["Mg", "2a", 0, 0, 0], ["Mg", "4g", 0.3003, 0, 0], ["Mg", "4i", 0, 0.174, 0], ["Mg", "4i", 0, 0.3709, 0], ["Mg", "8p", 0.2499, 0.1659, 0], ["Ni", "8q", 0.1449, 0.4062, 0.5], ["Ga", "2c", 0.5, 0, 0.5], ["Ga", "8q", 0.1169, 0.2662, 0.5], ["Ga", "8q", 0.1425, 0.0779, 0.5]], "relaxed_in": "r²SCAN", "starting_structure": "a calculated one from the Alexandria database"}, "ground_state": {"method": "r²SCAN", "program": "dft", "energy_above_hull_meV_per_atom": 92, "magnetic_order": "none"}, "notes_on_the_results": {"notes": ["The plasma frequency is 6.83 eV along c, 5.23 along b and 5.12 along a, with a root mean square of 5.78. On their own k-mesh, these sums have 0.37 states per eV and atom at the Fermi level.", "The resistivity times λ is 9.37 × 10⁻¹⁶ Ω m² along c, 13.8 along b and 14.6 along a, with a harmonic mean of 12.1."]}, "run_times": {"this_property": ["r²SCAN single point with band energies, 30 runs (24 atoms, 120 k-points): from 21 s (bands at 96 k-points) to 4.2 min (bands at 936 k-points) on 16 vCPUs, summing to 67 min.", "BoltzTraP2, band interpolation and Boltzmann transport, 5 runs (24 atoms, 13 bands): from 9 s (240 irreducible k-points) to 41 s (1,605 irreducible k-points) on 4 vCPUs (Intel Xeon), summing to 95 s.", "BoltzTraP2, band interpolation and Boltzmann transport, 2 runs (24 atoms, 13 bands): 73 s (4,505 irreducible k-points) and 7.8 min (12,173 irreducible k-points) on 32 vCPUs (AMD EPYC).", "Together these used 23 vCPU-hours."]}}